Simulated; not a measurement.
{"formula": "CaMoF5", "space_group": "C2/c", "property": "Bader charges", "method": {"name": "r²SCAN+U (U = 2.7 eV on Mo), with Bader's analysis of the density", "program": "our DFT code", "known_error": "In our tests on over 100 crystals, our DFT code's and VASP's mean charges of an element differed by 0.01 e in the median, and by about 0.3 e at most, in perchlorates, where our DFT code's match a calculation with all the electrons."}, "notes": ["A Bader charge is not an oxidation state: in a salt it's usually smaller, and in an alloy it also counts how the atoms share the space.", "Our own script averages the atoms' charges, and gives any maximum of the density on a bond between two like atoms of a non-metal or metalloid to those atoms.", "The remaining notes are on the crystal's structure and ground state.", "The gap in r²SCAN+U may be too narrow, but a U on Mo or W can also open a gap in a crystal that is really a metal.", "r²SCAN+U can choose the wrong magnetic order, or give one to a crystal that really has none."], "caution": "The crystal's structure or ground state is in some doubt; see the notes after the results.", "values": {"mean_charges_e": {"Ca": 1.72, "Mo": 2.2, "F": -0.78}, "mean_basin_volumes_Å3": {"Ca": 11.8, "Mo": 13.4, "F": 16.7}}, "structure": {"cell": {"a": 9.272, "b": 6.746, "c": 7.821, "beta": 114.61}, "sites": [["Ca", "4e", 0, 0.4625, 0.25], ["Mo", "4a", 0, 0, 0], ["F", "4e", 0, 0.1056, 0.25], ["F", "8f", 0.0108, 0.3035, 0.9684], ["F", "8f", 0.2399, 0.0263, 0.6253]], "relaxed_in": "r²SCAN+U (U = 2.7 eV on Mo)", "starting_structure": "a calculated one from the Alexandria database"}, "ground_state": {"method": "r²SCAN+U", "program": "our DFT code", "energy_above_hull_meV_per_atom": 32, "magnetic_order": "ferromagnetic", "kind_of_order_is_decided_in_this_method": false}, "notes_on_the_results": {"notes": ["The basins leave out 2% of the cell, where the density is under 0.001 electrons per bohr³.", "The remaining notes are on the crystal's structure and ground state.", "The magnetic order is undecided, since the lowest states are too close to rank with confidence.", "The gap depends on the order: in r²SCAN+U and on the same k-points, another state, with opposed spins and no net moment, has a gap that is 0.44 eV wider."]}, "run_times": {"this_property": ["Our DFT code, r²SCAN+U single point with Bader charges (14 atoms, 192 k-points, spin-polarised): 21 s on 16 vCPUs (AMD EPYC)."]}}